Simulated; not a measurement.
{"formula": "ZnSeO3", "space_group": "Pnma", "property": "lattice thermal conductivity", "of": {"temperature_K": 300}, "method": {"name": "the phonons' Boltzmann equation with three-phonon, four-phonon and isotope scattering, and wave-like tunnelling between branches, on forces from r²SCAN", "program": "The DFT code, phono3py 4.13 and FourPhonon 1.3, with our own scripts for the force constants", "known_error": "In our test of r²SCAN near 300 K on 7 crystals with such strongly damped phonons, it was typically a factor of 1.4 from the measured value, and mostly too low."}, "notes": ["The crystal is taken as perfectly ordered, and any mixing of its elements on one kind of site, as in a solid solution, would usually lower the conductivity, and greatly if their masses differ widely.", "The conductivity is a mean over directions, for the perfect lattice as it is at 0 K, whether or not that survives to this temperature.", "The force constants were fitted to the forces in 70 randomly displaced supercells, with Born charges found by perturbation theory with r²SCAN.", "The strongest bonds set the cubic forces' share, which says little of a loosely held atom.", "The carriers' medians are weighted by the heat that each mode carries, and that of the free path needn't be the product of the other two. These medians follow whichever modes still carry the heat, so more scattering can raise them.", "Branches are counted from the lowest at each wavevector.", "The phonons' mesh has 315 wavevectors, and a listed mode's share of the heat is that of all its equivalent wavevectors together. The modes nearest Γ also stand for the longer waves that the mesh misses, so their shares, and those of the lowest frequencies, depend on the mesh.", "Tunnelling between branches is in the conductivity, and is left out of the shares of the heat and of the medians.", "An element's sites are numbered in the order in which the structure lists them.", "Wavevectors q are in the reciprocal axes of the conventional cell.", "The remaining notes are on the crystal's structure and ground state.", "A real form can lie above another if it is made at high pressure or temperature. DFT can also misrank two forms, as r²SCAN puts rutile above anatase, and hcp Co above bcc.", "The gap in r²SCAN is typically 20 to 30% too narrow, by our tests."], "caution": "Some of these results are doubtful; see the notes after them.", "structure": {"cell": {"a": 5.929, "b": 7.661, "c": 5.046}, "sites": [["Zn", "4a", 0, 0, 0], ["Se", "4c", 0.0271, 0.25, 0.484], ["O", "4c", 0.0743, 0.25, 0.8203], ["O", "8d", 0.1878, 0.0777, 0.3679]], "relaxed_in": "r²SCAN", "starting_structure": "a calculated one from the Materials Project"}, "values": {"conductivity_W_per_m_K": 2.0, "conductivity_by_axis_W_per_m_K": {"a": 2.0, "b": 2.2, "c": 1.8}, "isotopically_pure_conductivity_W_per_m_K": 2.0, "conductivity_in_100_nm_grains_W_per_m_K": 1.8, "conductivity_by_axis_within_one_100_nm_grain_W_per_m_K": {"a": 1.8, "b": 2.0, "c": 1.7}, "frequency_below_which_heat_is_carried_in_100_nm_grains_cm-1": {"50%": 76, "90%": 332}, "percent_of_heat_by_the_lowest_three_branches_in_100_nm_grains": 56, "lattice_thermal_diffusivity_mm2_per_s": 0.7, "isochoric_heat_capacity_MJ_per_m3_K": 2.83, "heat_carriers": {"median_free_path_nm": 5.5, "median_speed_km_per_s": 2.5, "median_lifetime_ps": 2.0, "percent_of_heat_capacity_that_carries_half_the_heat": 1.5}, "frequency_below_which_heat_is_carried_cm-1": {"50%": 66, "90%": 307}, "percent_of_heat_by_frequency_cm-1": {"0 to 50": 32, "50 to 100": 32, "100 to 150": 12, "150 to 200": 5, "200 to 250": 5, "250 to 300": 3, "300 to 350": 2, "350 to 400": 3, "400 to 450": 1, "over 450": 4}, "percent_of_heat_by_branch": {"1": 22, "2": 19, "3": 20, "4": 2, "5": 2, "6": 1, "7 to 60": 34}, "modes_that_carry_the_most_heat": [{"branch": 3, "at": "q = (1/7, 0, 0)", "equivalent_wavevectors": 2, "frequency_cm-1": 44, "speed_km_per_s": 5.2, "lifetime_ps": 12, "percent_of_heat": 4.5}, {"branch": 3, "at": "q = (0, 1/5, 0)", "equivalent_wavevectors": 2, "frequency_cm-1": 43, "speed_km_per_s": 4.7, "lifetime_ps": 9.0, "percent_of_heat": 3.0}, {"branch": 2, "at": "q = (1/7, 0, 0)", "equivalent_wavevectors": 2, "frequency_cm-1": 23, "speed_km_per_s": 2.8, "lifetime_ps": 26, "percent_of_heat": 2.7}, {"branch": 3, "at": "q = (1/7, 1/5, 0)", "equivalent_wavevectors": 4, "frequency_cm-1": 59, "speed_km_per_s": 4.3, "lifetime_ps": 5.6, "percent_of_heat": 2.5}, {"branch": 1, "at": "q = (0, 1/5, 0)", "equivalent_wavevectors": 2, "frequency_cm-1": 25, "speed_km_per_s": 2.8, "lifetime_ps": 19, "percent_of_heat": 2.3}, {"branch": 1, "at": "q = (1/7, 1/5, 0)", "equivalent_wavevectors": 4, "frequency_cm-1": 34, "speed_km_per_s": 2.8, "lifetime_ps": 10, "percent_of_heat": 1.9}, {"branch": 2, "at": "q = (1/7, 1/5, 1/9)", "equivalent_wavevectors": 8, "frequency_cm-1": 42, "speed_km_per_s": 3.0, "lifetime_ps": 5.0, "percent_of_heat": 1.9}, {"branch": 3, "at": "q = (1/7, 0, 1/9)", "equivalent_wavevectors": 4, "frequency_cm-1": 56, "speed_km_per_s": 4.9, "lifetime_ps": 3.1, "percent_of_heat": 1.7}], "heat_capacity_weighted_anharmonic_linewidth_percent_of_frequency": 4.9, "cubic_forces_at_classical_thermal_displacements_percent_of_harmonic": 14, "four_phonon_percent_of_heat_carrying_phonons_scattering": 13, "tunnelling_percent_of_conductivity": 22}, "ground_state": {"method": "r²SCAN", "program": "dft", "energy_above_hull_meV_per_atom": 44, "magnetic_order": "none"}, "notes_on_the_results": {"notes": ["The conductivity would be 14% higher without four-phonon scattering, and 1% higher in the relaxation-time approximation.", "Our own correction for the longest sound waves, which phono3py's mesh samples poorly, gives 11% of the conductivity.", "The grains' walls are taken to scatter every phonon. The conductivity in grains includes 0.44 W/(m K) of tunnelling, which was calculated again with the walls' scattering added to the modes' widths. The values by axis within one grain include tunnelling.", "Tunnelling isn't calculated again for the mean values without four-phonon scattering and with one isotope of each element, but is held at 0.44 W/(m K).", "By the fitted force constants, the lowest optical mode at Γ is 89 cm⁻¹, moving the atoms mostly along c, with 75% of its kinetic energy on Zn and 21% on Se; and the lowest mode of the waves that double the cell, at q = (0, 1/2, 0), is 59 cm⁻¹, moving the atoms mostly along a, with 43% of its kinetic energy on Se, 35% on Zn and 22% on O (15% on O2). A mode can be low because its atoms are heavy, so these shares needn't show which atom is held most loosely.", "At 300 K its phonons are strongly damped. Heat then also shifts their frequencies, which is left out, and can change the value by a third or more.", "A separate calculation of its harmonic spectrum, by frozen waves, found no imaginary mode at its own wavevectors.", "The remaining notes are on the crystal's structure and ground state.", "The crystal lies 44 meV per atom above another structure of this formula, a measured one (COD 9017370) in space group Pbca."]}, "run_times": {"this_property": ["Drawing of randomly displaced supercells: 4 s on 4 vCPUs (Intel Xeon).", "r²SCAN single point, 68 runs: from 9 s (80 atoms, 4 k-points) to 32 s (100 atoms, 2×2×2 k-mesh) on 16 vCPUs (AMD EPYC), summing to 19 min.", "r²SCAN single point, 6 runs (60 atoms): from 21 s (4 k-points) to 37 s (6 k-points) on 4 vCPUs (AMD EPYC), summing to 2.9 min.", "r²SCAN DFPT permittivity and Born charges with their ground state (20 atoms, 54 k-points, further k-points of its own for the field's response): 12 s on 16 vCPUs (AMD EPYC).", "phono3py and FourPhonon, phonon Boltzmann transport with three-phonon scattering and randomly sampled four-phonon processes, after a fit of force constants to given forces (20 atoms, 315 three-phonon q-points): 4.7 min on 16 vCPUs (AMD EPYC).", "Together these used 6.5 vCPU-hours."]}}